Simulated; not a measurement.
{"material": "amorphous Zr₆₇Ge₅Te₂₈ oxide", "nominal_atomic_percent": {"Ge": 1.67, "O": 66.67, "Te": 9.33, "Zr": 22.33}, "how_its_cells_were_made": "The learned potential PET-MAD-S 1.6 cooled 6 melts of about 100 atoms (starting temperature 3700 to 4000 K) at 80 to 88 K/ps, with its pressure corrected to DFT's, to 45% of their starting temperature, and then to 300 K in a few ps. VASP, in r²SCAN+rVV10 without spin, then relaxed each glass's atoms and volume at 0 K. Springs kept the hot anions from pairing. So fast a quench leaves more disorder than a real glass has, and the composition may really crystallise or unmix.", "cells": 6, "density": {"method": "The volume that VASP's r²SCAN+rVV10 gave after the learned potential's quench.", "known_error": "It was 4% from the measured density (root mean square) in 45 oxide glasses and dense films.", "g_per_cm3": 5.34}, "thermal_conductivity": {"method": "Calculated by the harmonic theory of Allen and Feldman, in r²SCAN+rVV10 without spin, by our plane-wave PAW DFT code. That relaxed each cell's atoms again at its volume, to 0.003 eV/Å, and found its force constants by perturbation theory, at 500 eV and Γ. They were interpolated to 4×4×4 wavevectors, with the long-ranged forces of the Born charges. A mode's diffusivity sums its couplings to the others by the heat flux, and we gave that sum's delta function a Gaussian's standard deviation of 1 to 1.1 meV, which is four spacings of the lower half of the modes. The modes have Bose–Einstein statistics, and the structure is frozen at every temperature. Anharmonicity, the long free paths of sound waves, any electrons' heat and a film's interfaces are left out.", "known_error": "It usually reads low, and it failed its check on films. For about 55 bulk oxide glasses at room temperature, it gave a median 0.8 of the measured value, and 0.65 to 1.1 for eight in ten. About a quarter of those were measured as diffusivities, which we multiplied by our own heat capacities. For 19 oxide and nitride films the median was 0.8 too, but that range was 0.5 to 1.6, and it predicted the changes between one laboratory's films no better than assuming none. In–Zn and In–Ga–Zn oxides read 0.45 to 0.75, and no oxide of Hf or Zr could be checked. Other temperatures are nearly unchecked, and the cold values can be much lower still, as Si₃N₄'s was at 100 K.", "numerical_tests": "In tests on three to fourteen oxide cells each, other k-points, a higher cutoff or HSE06 moved the value at 300 K by under 2%. Twice the atoms moved Al₂O₃'s by 2%, and SiO₂'s by −1 ± 8%. VASP's force constants, with our own sum, agreed within 3% in two cells.", "at_300_k_w_per_m_k": 0.799, "its_standard_error_over_the_cells": 0.01, "by_cell_at_300_k_w_per_m_k": {"1": 0.747, "2": 0.791, "3": 0.801, "4": 0.825, "5": 0.821, "6": 0.81}, "thermal_diffusivity_at_300_k_mm2_per_s": 0.347, "by_temperature_w_per_m_k": {"100 K": 0.401, "150 K": 0.556, "200 K": 0.666, "250 K": 0.744, "300 K": 0.799, "400 K": 0.869, "500 K": 0.907, "600 K": 0.93}}, "minimum_thermal_conductivity": {"method": "Cahill and Pohl's formula, for comparison, with the speeds of sound from Voigt's averages of VASP's r²SCAN+rVV10 elastic constants. For those a learned potential proposed how the ions follow a strain.", "known_error": "For about 75 oxides and nitrides, the value at 300 K was a median 1.0 times the measured one, and 0.7 to 1.6 for eight in ten. Such cells' Young's moduli average about a fifth under the measured ones, so the speeds are probably a tenth low.", "longitudinal_and_transverse_speeds_km_per_s": [4.86, 2.65], "at_300_k_w_per_m_k": 0.89, "at_high_temperature_w_per_m_k": 0.99}, "thermodynamics": {"method": "Our harmonic sums over the same r²SCAN+rVV10 modes of our DFT code, at constant volume.", "known_error": "They weren't checked against measurements. They leave out anharmonicity, expansion, the glass transition and the configurational entropy.", "heat_capacity_j_per_g_k": {"100 K": 0.181, "150 K": 0.272, "200 K": 0.342, "250 K": 0.394, "300 K": 0.431, "400 K": 0.479, "500 K": 0.506, "600 K": 0.522}, "vibrational_entropy_at_300_k_j_per_k_and_mole_of_atoms": 20.2, "zero_point_energy_mev_per_atom": 66.9}, "vibrations": {"method": "Our sums over the same harmonic r²SCAN+rVV10 modes and Allen–Feldman diffusivities of our DFT code, with the cells pooled. A participation ratio is 1 where all atoms share a mode's energy equally.", "known_error": "They weren't checked against measurements. In four cells of various glasses, VASP's wavenumbers agreed within about 5 cm⁻¹ (root mean square). So small a cell describes the lowest band poorly, and overstates a localised mode's participation ratio.", "columns": ["per cent of the modes", "their mean diffusivity in mm²/s", "per cent of the conductivity at 300 K", "their mean participation ratio at Γ", "per cent of the infrared intensity at Γ, by the Born charges of every cell"], "by_wavenumber_per_cm": {"0 to 50": [1.7, 0.89, 5.6, 0.21, 0.1], "50 to 100": [7.3, 0.492, 13.4, 0.27, 0.8], "100 to 150": [9.3, 0.414, 14.1, 0.34, 1.9], "150 to 200": [9.5, 0.378, 12.8, 0.4, 3.6], "200 to 250": [9.6, 0.346, 11.4, 0.42, 6.8], "250 to 300": [8.9, 0.319, 9.3, 0.42, 10.3], "300 to 350": [7.9, 0.293, 7.2, 0.4, 12.0], "350 to 400": [6.9, 0.264, 5.3, 0.36, 11.8], "400 to 450": [6.9, 0.274, 5.1, 0.33, 11.0], "450 to 500": [6.3, 0.255, 4.0, 0.29, 9.5], "500 to 550": [5.1, 0.259, 3.0, 0.25, 8.3], "550 to 600": [4.2, 0.273, 2.4, 0.24, 7.3], "600 to 650": [4.0, 0.266, 2.0, 0.22, 5.9], "650 to 700": [3.3, 0.303, 1.7, 0.25, 3.4], "700 to 750": [3.2, 0.278, 1.3, 0.22, 2.7], "750 to 800": [3.3, 0.203, 0.9, 0.16, 2.1], "800 to 850": [1.8, 0.162, 0.4, 0.1, 1.7], "850 to 900": [0.6, 0.092, 0.1, 0.05, 0.7], "900 to 950": [0.1, 0.004, 0.0, 0.02, 0.0]}}, "dielectric_response": {"method": "Perturbation theory in r²SCAN+rVV10 by our DFT code, on a shifted 2×2×2 mesh, with the ions' part from the harmonic modes at Γ. One soft mode can dominate that part in a cell, so these are medians over every cell.", "known_error": "These weren't themselves checked against measurements. In 356 oxide cells both constants were a median 2% above those of a method in VASP, whose static constant erred by about 25% against measured oxides. That one was 1.6 to 1.8 times too high for five of nine films with much La or Zr, and only 0.4 to 0.6 of the four highest measured constants, those of Nb₂O₅, SrTa₂O₆, LaLuO₃ and a bismuth borate.", "electronic_dielectric_constant": 4.53, "static_dielectric_constant": 20.4, "mean_born_charges_e": {"Ge": 3.71, "O": -2.45, "Te": 4.2, "Zr": 5.24}}, "run_times": ["r²SCAN+rVV10 relaxation, perturbation theory with a field and Allen–Feldman sums in our DFT code, 6 runs (99 to 102 atoms): 560 to 762 s each on 16 vCPUs (AMD EPYC, Intel Xeon)."]}